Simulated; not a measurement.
{"formula": "In6Se7", "space_group": "P2_1/m", "property": "point defect", "of": {"defect": "P on Se's site", "site": ["Se", "2e", 0.2429, 0.25, 0.2262]}, "method": {"name": "HSE06 supercell at one k-point, with the atoms held where r²SCAN+rVV10 left them after a search in PBEsol, and corrected for its size", "program": "VASP 6.6.1, with our DFT code for the band gap and the permittivities, and pydefect 0.10.1 for the correction", "known_error": "Only two deep acceptors' levels were checked, which were 0.06 and 0.13 eV deeper than measured; those tests had no host whose gap r²SCAN closes."}, "notes": ["A shallow level's depth isn't the hybrid's own, since the model takes its mass and permittivity from the study in r²SCAN."], "caution": "Some of these results are doubtful; see the notes after them.", "values": {"host_band_gap_eV": 0.31, "stable_charges": [0, -1], "transition_levels": [{"charges": "0/-1", "above_valence_band_eV": 0.0, "below_conduction_band_eV": 0.31, "kind": "shallow acceptor"}]}, "structure": {"cell": {"a": 9.465, "b": 4.065, "c": 17.705, "beta": 100.79}, "sites": [["In", "2e", 0.0172, 0.25, 0.1048], ["In", "2e", 0.0679, 0.25, 0.6253], ["In", "2e", 0.328, 0.25, 0.967], ["In", "2e", 0.4709, 0.25, 0.7725], ["In", "2e", 0.6471, 0.25, 0.4529], ["In", "2e", 0.8187, 0.25, 0.6873], ["Se", "2e", 0.1218, 0.25, 0.8412], ["Se", "2e", 0.1637, 0.25, 0.4938], ["Se", "2e", 0.2429, 0.25, 0.2262], ["Se", "2e", 0.5307, 0.25, 0.0933], ["Se", "2e", 0.5559, 0.25, 0.5926], ["Se", "2e", 0.7539, 0.25, 0.3192], ["Se", "2e", 0.8303, 0.25, 0.9674]], "relaxed_in": "r²SCAN+rVV10", "starting_structure": "a calculated one from the Materials Project"}, "ground_state": {"method": "r²SCAN+rVV10", "program": "our DFT code", "energy_above_hull_meV_per_atom": 16, "magnetic_order": "none"}, "notes_on_the_results": {"notes": ["Charges from +1 to −1 were calculated, in a supercell of 78 atoms whose images lie 9.5 Å apart. There, at one mean-value k-point, away from Γ, VASP relaxed ten defect structures with PBEsol, and then, with r²SCAN+rVV10, the best at each charge that the defect held. A relaxation stops, often at its first step in the second functional, once it is predicted to gain under 4 meV more in the first or 8 meV in the second, and that gain is counted. One that runs out of steps may have up to 50 meV left. The size correction (after Kumagai and Oba) uses a static permittivity of 24 to 55 by axis, from our DFT code's perturbation theory with r²SCAN. That functional gives this crystal a direct gap of only 0.06 eV, so the permittivity is a rough one, from a coarse k-mesh that avoids the points of high symmetry. Of three sites it is on the one that is lowest at a charge of −1, by 0.08 and 0.15 eV in PBEsol. Its other charges were started only there, and on another site its levels may differ. Of the seven sites that Se has, only three were calculated.", "VASP then ran HSE06 on two of the defect's structures and on the perfect cell, with the atoms held. Those are the states that were stable in r²SCAN or might become so, and the hybrid hasn't tested any other charge. The valence-band top is the perfect cell's highest level, moved by r²SCAN's step from its k-point to the true top, and the gap of 0.3 eV is HSE06's by our DFT code.", "As the Fermi level rises through the gap, the defect's charge goes from 0 to −1. (0/−1) is shallow: no deeper state of its hole was found, and a hydrogen-like model with a calculated band mass of 0.32 free-electron masses binds it by under 0.01 eV. No positive state was found to be stable in the gap.", "Counting from the valence-band top, the study from r²SCAN+rVV10's energies, in the same gap, has (0/−1) shallow, under 0.01 eV from the valence-band top by a hydrogen-like model.", "At a charge of −1, it has 3 In at 2.57 Å, where Se had 3 In at 2.67 to 2.73 Å.", "With so narrow a gap in r²SCAN the bands are far from parabolic, so the band mass is rough, and so is a shallow level's depth. Only the nearest neighbours are listed, so longer bonds may be left out.", "In r²SCAN+rVV10 the crystal's bands meet or nearly do, so its step to the valence-band top is rough.", "The remaining notes are on the crystal's structure and ground state.", "The ground state's bands, in r²SCAN+rVV10, touch or overlap only slightly, and that functional can close a real gap."]}, "run_times": {"this_property": ["Our DFT code, r²SCAN single point (26 atoms, 16 k-points): 12 s on 4 vCPUs (AMD EPYC 9R05).", "Our DFT code, r²SCAN single point (26 atoms, 60 k-points): 17 s on 16 vCPUs (AMD EPYC).", "Our DFT code, r²SCAN single point with band energies, 4 runs (26 atoms): from 14 s (36 k-points, bands at 22 k-points) to 46 s (36 k-points, bands at 113 k-points) on 16 vCPUs (AMD EPYC), summing to 98 s.", "Our DFT code, HSE06 single point with band energies, 2 runs (26 atoms, 18 k-points): 5.1 min (bands at 5 k-points) and 6.7 min (bands at 2 k-points) on 32 vCPUs (AMD EPYC).", "Our DFT code, r²SCAN DFPT permittivity and Born charges with their ground state (26 atoms, 18 k-points): 13 min on 16 vCPUs (AMD EPYC).", "Our DFT code, r²SCAN DFPT Γ-point phonons with their ground state (26 atoms, 18 k-points): 97 min on 16 vCPUs (AMD EPYC).", "pydefect, finite-size charge corrections, 10 runs: 2 to 3 s each on 4 vCPUs (AMD EPYC), summing to 27 s.", "Its runs, timed or not, include those on the perfect crystal, and the semilocal search for the defect's structures."]}}